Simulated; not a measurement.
{"formula": "Zr3TiN4", "space_group": "R-3m", "property": "surface energy and work function", "of": {"face": "(0 0 0 1)", "termination": "half a plane of Ti, with N at 1.18 Å beneath it as cut"}, "method": {"name": "r²SCAN on a slab", "program": "dft", "known_error": "In our r²SCAN tests, work functions were 0.2 eV too low on average and up to 0.7 (37 faces of 16 crystals), and five elements' mean surface energies within 21% of measurement; compounds' are untested."}, "notes": ["The surface stress is rough: in our test on one face of a metal, it went from 0.8 to 1.9 N/m with the mesh and the thickness.", "The cut leaves half of one plane on each side, and a face that ends in a whole plane can have very different values.", "The cut breaks 34.1 Ti–N (2.19 Å), 34.1 Zr–Ti (3.11 Å) and 22.7 Ti–Ti (3.19 Å) bonds per nm², for the two new faces together.", "The slab is bare and stoichiometric. A learned potential (PET-OMat) chose its cut and starting positions, from which r²SCAN relaxed it. A reconstruction may have been missed, and no other thickness was tried."], "structure": {"cell": {"a": 3.188, "c": 31.149}, "sites": [["Zr", "3a", 0, 0, 0], ["Zr", "6c", 0, 0, 0.2471], ["Ti", "3b", 0, 0, 0.5], ["N", "6c", 0, 0, 0.1288], ["N", "6c", 0, 0, 0.3766]], "relaxed_in": "r²SCAN", "starting_structure": "a calculated one from the Alexandria database", "slab": {"atoms": 16, "thickness_A": 10.4, "surface_cell": {"a": 3.19, "b": 5.52, "gamma": 90.0}}}, "values": {"surface_energy_J_per_m2": 2.8, "work_function_eV": 3.63, "tensile_surface_stress_averaged_over_directions_N_per_m": -2.7, "outer_atoms_move_out_from_slab_middle_A": {"Ti": -0.32}}, "ground_state": {"method": "r²SCAN", "program": "dft", "energy_above_hull_meV_per_atom": 48, "magnetic_order": "none"}, "run_times": {"this_property": ["The learned potential PET-OMat, first guess at the structure, which DFT may not use (8 atoms): 10 s on 4 vCPUs (Intel Xeon).", "The learned potential PET-OMat, screening and relaxations of candidate slabs, 3 runs (at most 112 atoms): from 23 s (1 face) to 2.5 min (14 faces) on 16 vCPUs (AMD EPYC), summing to 3.9 min.", "r²SCAN relaxation in a fixed cell, 4 runs (cell with vacuum): from 18 s (16 atoms, 84 k-points, 6 steps) to 45 s (32 atoms, 48 k-points, 6 steps) on 16 vCPUs (AMD EPYC), summing to 2.2 min.", "r²SCAN single point, 2 runs: 3.8 min (8 atoms, 2,465 k-points) and 3.9 min (40 atoms, 85 k-points, cell with vacuum) on 4 vCPUs.", "r²SCAN single point, 5 runs: from 18 s (16 atoms, 170 k-points, cell with vacuum) to 46 s (16 atoms, 1,190 k-points) on 16 vCPUs (AMD EPYC), summing to 2.7 min.", "Together these used 2.9 vCPU-hours.", "These runs were for 4 cuts of its faces together."]}}